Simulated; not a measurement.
{"series": "dissociative adsorption, as the site changes (reaction: SiH₂Cl₂(g) → SiH₂Cl* + Cl*; crystal: Si; face: (110); cover of the other sites: H)", "what_changes": "the site", "about": "These values are gathered from the members' own records, and the series may have further members that aren't given here. A pair of members is compared in the methods that have both. The methods disagree on it if two put it in opposite orders, each by more than any stated margin, and it's otherwise too close to tell if one is within that margin. Signs are counted likewise. A percentage is null where the mean size is within the margin. Agreement between methods doesn't show that they're right.", "quantities": [{"quantity": "the adsorption energy, in eV", "methods_and_checks": [{"for": ["at two bonded surface atoms (bare Si and bare Si)"], "about": "Plane-wave PAW DFT on slabs in the DFT code, with no zero-point terms. A learned potential proposed the structures, r²SCAN+rVV10 converged them, and any other method is a single point on those. This sort of step missed our check against measurements. Against 3 measured activation energies of hydrides' and HCl's sticking on Si(001) and Ge(001), with zero-point terms added and the lowest of our mechanisms for each, r²SCAN+rVV10 was off by 0.33 eV on average (98% of their mean size), and too low in each. On the same structures the error was 0.26 eV (77%) in HSE06-D3(BJ), 0.21 eV (62%) in rev-vdW-DF2, 0.19 eV (57%) in RPBE. An apparent activation energy of sticking is only a rough measure of the saddle's energy from the gas. RPBE has no dispersion term, so can put a state that dispersion binds, as it does a large adsorbed molecule, far too high. The methods' agreement is therefore also counted without it. A value “on a cluster” is a hybrid's on the slab, corrected to the named method on a cluster that is cut from it, and so isn't independent of that hybrid's."}, {"for": ["at two top atoms that face each other across a trough (bare Si and bare Si)"], "about": "Plane-wave PAW DFT on slabs in the DFT code, with no zero-point terms. A learned potential proposed the structures, r²SCAN+rVV10 converged them, and any other method is a single point on those. This sort of step missed our check against measurements. Against 3 measured activation energies of hydrides' and HCl's sticking on Si(001) and Ge(001), with zero-point terms added and the lowest of our mechanisms for each, r²SCAN+rVV10 was off by 0.33 eV on average (98% of their mean size), and too low in each. On the same structures the error was 0.26 eV (77%) in HSE06-D3(BJ), 0.21 eV (62%) in rev-vdW-DF2, 0.19 eV (57%) in RPBE. An apparent activation energy of sticking is only a rough measure of the saddle's energy from the gas. RPBE has no dispersion term, so can put a state that dispersion binds, as it does a large adsorbed molecule, far too high. The methods' agreement is therefore also counted without it."}], "members": [{"member": "at two bonded surface atoms (bare Si and bare Si)", "r²SCAN+rVV10": -0.39, "CCSD(T) on a cluster": -0.39, "HSE06-D3(BJ)": -0.52, "rev-vdW-DF2": -0.39, "RPBE": 0.22, "ωB97M-V on a cluster": -0.5}, {"member": "at two top atoms that face each other across a trough (bare Si and bare Si)", "note": "Its own record lists a doubt.", "r²SCAN+rVV10": -0.3, "HSE06-D3(BJ)": -0.44, "rev-vdW-DF2": -0.3, "RPBE": 0.16}], "agreement": {"margin": 0.03, "all methods but CCSD(T) on a cluster and RPBE and ωB97M-V on a cluster": {"on_each_member's_sign": {"agree": 2, "disagree": 0}, "on_each_pair's_order": {"agree": 1, "disagree": 0}}, "all methods": {"on_each_member's_sign": {"agree": 0, "disagree": 2}, "on_each_pair's_order": {"agree": 0, "disagree": 1}}, "HSE06-D3(BJ) against r²SCAN+rVV10": {"on_each_member's_sign": {"agree": 2, "disagree": 0}, "on_each_pair's_order": {"agree": 1, "disagree": 0}, "mean_difference": -0.135, "mean_absolute_difference_as_percent_of_the_mean_size": 39.1, "mean_absolute_difference_in_changes_between_members_as_percent_of_their_mean_size": 11.1}, "rev-vdW-DF2 against r²SCAN+rVV10": {"on_each_member's_sign": {"agree": 2, "disagree": 0}, "on_each_pair's_order": {"agree": 1, "disagree": 0}, "mean_difference": 0.0, "mean_absolute_difference_as_percent_of_the_mean_size": 0.0, "mean_absolute_difference_in_changes_between_members_as_percent_of_their_mean_size": 0.0}, "RPBE against r²SCAN+rVV10": {"on_each_member's_sign": {"agree": 0, "disagree": 2}, "on_each_pair's_order": {"agree": 0, "disagree": 1}, "mean_difference": 0.535, "mean_absolute_difference_as_percent_of_the_mean_size": 155.1, "mean_absolute_difference_in_changes_between_members_as_percent_of_their_mean_size": 166.7}}}, {"quantity": "the reaction energy, in eV", "methods_and_checks": [{"for": ["at two bonded surface atoms (bare Si and bare Si)"], "about": "Plane-wave PAW DFT on slabs in the DFT code, with no zero-point terms. A learned potential proposed the structures, r²SCAN+rVV10 converged them, and any other method is a single point on those. This sort of step missed our check against measurements. Against 3 measured activation energies of hydrides' and HCl's sticking on Si(001) and Ge(001), with zero-point terms added and the lowest of our mechanisms for each, r²SCAN+rVV10 was off by 0.33 eV on average (98% of their mean size), and too low in each. On the same structures the error was 0.26 eV (77%) in HSE06-D3(BJ), 0.21 eV (62%) in rev-vdW-DF2, 0.19 eV (57%) in RPBE. An apparent activation energy of sticking is only a rough measure of the saddle's energy from the gas. RPBE has no dispersion term, so can put a state that dispersion binds, as it does a large adsorbed molecule, far too high. The methods' agreement is therefore also counted without it. A value “on a cluster” is a hybrid's on the slab, corrected to the named method on a cluster that is cut from it, and so isn't independent of that hybrid's."}, {"for": ["at two top atoms that face each other across a trough (bare Si and bare Si)"], "about": "Plane-wave PAW DFT on slabs in the DFT code, with no zero-point terms. A learned potential proposed the structures, r²SCAN+rVV10 converged them, and any other method is a single point on those. This sort of step missed our check against measurements. Against 3 measured activation energies of hydrides' and HCl's sticking on Si(001) and Ge(001), with zero-point terms added and the lowest of our mechanisms for each, r²SCAN+rVV10 was off by 0.33 eV on average (98% of their mean size), and too low in each. On the same structures the error was 0.26 eV (77%) in HSE06-D3(BJ), 0.21 eV (62%) in rev-vdW-DF2, 0.19 eV (57%) in RPBE. An apparent activation energy of sticking is only a rough measure of the saddle's energy from the gas. RPBE has no dispersion term, so can put a state that dispersion binds, as it does a large adsorbed molecule, far too high. The methods' agreement is therefore also counted without it."}], "members": [{"member": "at two bonded surface atoms (bare Si and bare Si)", "r²SCAN+rVV10": -2.4, "HSE06-D3(BJ)": -2.57, "rev-vdW-DF2": -2.22, "RPBE": -1.44}, {"member": "at two top atoms that face each other across a trough (bare Si and bare Si)", "note": "Its own record lists a doubt.", "r²SCAN+rVV10": -2.32, "HSE06-D3(BJ)": -2.54, "rev-vdW-DF2": -2.35, "RPBE": -1.53}], "agreement": {"margin": 0.03, "all methods but RPBE": {"on_each_member's_sign": {"agree": 2, "disagree": 0}, "on_each_pair's_order": {"agree": 0, "disagree": 1}}, "all methods": {"on_each_member's_sign": {"agree": 2, "disagree": 0}, "on_each_pair's_order": {"agree": 0, "disagree": 1}}, "HSE06-D3(BJ) against r²SCAN+rVV10": {"on_each_member's_sign": {"agree": 2, "disagree": 0}, "on_each_pair's_order": {"agree": 0, "disagree": 0, "too_close_to_tell": 1}, "mean_difference": -0.195, "mean_absolute_difference_as_percent_of_the_mean_size": 8.3, "mean_absolute_difference_in_changes_between_members_as_percent_of_their_mean_size": 62.5}, "rev-vdW-DF2 against r²SCAN+rVV10": {"on_each_member's_sign": {"agree": 2, "disagree": 0}, "on_each_pair's_order": {"agree": 0, "disagree": 1}, "mean_difference": 0.075, "mean_absolute_difference_as_percent_of_the_mean_size": 4.4, "mean_absolute_difference_in_changes_between_members_as_percent_of_their_mean_size": 262.5}, "RPBE against r²SCAN+rVV10": {"on_each_member's_sign": {"agree": 2, "disagree": 0}, "on_each_pair's_order": {"agree": 0, "disagree": 1}, "mean_difference": 0.875, "mean_absolute_difference_as_percent_of_the_mean_size": 37.1, "mean_absolute_difference_in_changes_between_members_as_percent_of_their_mean_size": 212.5}}}]}